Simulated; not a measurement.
{"formula": "La2MnFe2", "space_group": "C2/m", "property": "plasma frequency and Fermi velocity", "method": {"name": "r²SCAN", "program": "The DFT code and BoltzTraP2 26.3.1", "known_error": "In our tests on 28 metals, its plasma frequencies missed the measured ones by 13% in the median and were mostly too high, most of all in the magnets Fe and FeSn, at 1.7 and 2.6 times the measured."}, "notes": ["BoltzTraP2 interpolated the bands from 762 irreducible k-points. The sums over the Fermi surface are at 300 K, without spin–orbit coupling. The plasma frequency is Drude's, unscreened. All electrons are taken to have one mean free path λ, which isn't calculated. Correlations that make electrons heavier are left out.", "These are the figures of the magnetic order that is given, and can change much with that order.", "The remaining notes are on the crystal's structure and ground state.", "r²SCAN puts the magnetic metals Cr, Fe and Co too low in energy beside many of their compounds, so one that has been made can seem unstable, most of all where that element is among its competing phases.", "r²SCAN can give a metal moments that are too large, or that the real one lacks, and can choose the wrong order."], "caution": "The crystal's structure or ground state is in some doubt; see the notes after the results.", "structure": {"cell": {"a": 10.197, "b": 4.638, "c": 5.279, "beta": 116.21}, "sites": [["La", "4i", 0.1973, 0, 0.6947], ["Mn", "2a", 0, 0, 0], ["Fe", "4i", 0.4964, 0, 0.2281]], "relaxed_in": "r²SCAN", "starting_structure": "a guess, made by putting other elements into a known structure and scaling its cell"}, "values": {"plasma_frequency_eV": 2.08, "rms_fermi_velocity_1e5_m_per_s": 2.17, "resistivity_times_mean_free_path_1e-16_ohm_m2": 26.7, "lowest_plasma_frequency_eV": 1.63, "highest_plasma_frequency_eV": 2.42, "resistivity_times_mean_free_path_along_best_axis_1e-16_ohm_m2": 20.1, "resistivity_times_mean_free_path_along_worst_axis_1e-16_ohm_m2": 41.4}, "ground_state": {"method": "r²SCAN", "program": "dft", "energy_above_hull_meV_per_atom": 211, "magnetic_order": "antiferromagnetic"}, "notes_on_the_results": {"notes": ["The plasma frequency is 2.42 eV along b, 2.11 at 2° from a and 1.63 at 2° from the normal to the ab plane, with a root mean square of 2.08. On their own k-mesh, these sums have 0.79 states per eV and atom at the Fermi level.", "The resistivity times λ is 20.1 × 10⁻¹⁶ Ω m² along b, 26.2 at 6° from a and 41.4 at 6° from the normal to the ab plane, with a harmonic mean of 26.7.", "The remaining notes are on the crystal's structure and ground state.", "The crystal's relaxation began in space group Immm with 5 atoms in the primitive cell, and didn't keep that symmetry.", "Against the structure on which the magnetic orders were first compared, the lowest one's relaxation strains the crystal by up to 4.8% and shifts atoms by up to 0.05 Å."]}, "run_times": {"this_property": ["r²SCAN single point with band energies, 6 runs (10 atoms, 480 k-points, spin-polarised): from 29 s (bands at 116 k-points) to 59 s (bands at 381 k-points) on 16 vCPUs (AMD EPYC), summing to 4.3 min.", "BoltzTraP2, band interpolation and Boltzmann transport, 3 runs (10 atoms, 16 bands): from 7 s (116 irreducible k-points) to 9 s (762 irreducible k-points) on 4 vCPUs (AMD EPYC), summing to 23 s.", "Together these used 70 vCPU-minutes."]}}